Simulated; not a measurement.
{"formula": "Cs5GeAs3", "space_group": "Pnma", "property": "band gap", "method": {"name": "HSE06, without phonons or spin–orbit coupling, but for the values that name the coupling", "program": "dft", "known_error": "In our tests on 150 semiconductors to which it gave 1 to 4 eV, HSE06 missed the measured gap by 0.3 eV on average, and was up to about 1 eV too narrow in ionic ones."}, "notes": ["HSE06's band edges were sought on its k-mesh, at points where the ground state's bands lie at or near their edges, and where its own levels pointed to a narrower gap. So a place that symmetry doesn't fix is usually taken from those bands, and is only rough.", "Coordinates of k are in the reciprocal axes of the conventional cell."], "structure": {"cell": {"a": 14.494, "b": 6.025, "c": 15.837}, "sites": [["Cs", "4c", 0.0504, 0.25, 0.1587], ["Cs", "4c", 0.0644, 0.25, 0.4536], ["Cs", "4c", 0.1233, 0.25, 0.6876], ["Cs", "4c", 0.2786, 0.25, 0.2971], ["Cs", "4c", 0.3554, 0.25, 0.5503], ["Ge", "4c", 0.2614, 0.25, 0.9332], ["As", "4c", 0.0999, 0.25, 0.9135], ["As", "4c", 0.3098, 0.25, 0.0752], ["As", "4c", 0.369, 0.25, 0.8198]], "relaxed_in": "r²SCAN+rVV10", "starting_structure": "a measured one from the Crystallography Open Database"}, "values": {"band_gap_eV": 1.35, "gap_type": "indirect", "valence_top_at": "near k = (0, 0, 0.33)", "conduction_bottom_at": "near k = (0, 0.45, 0)", "least_direct_gap_eV": 1.48, "least_direct_gap_at": "Γ", "band_gap_with_spin_orbit_eV": 1.35}, "ground_state": {"method": "r²SCAN+rVV10", "program": "dft", "energy_above_hull_meV_per_atom": 0, "band_gap_eV": 0.95, "magnetic_order": "none"}, "notes_on_the_results": {"notes": ["Spin–orbit coupling doesn't change the gap in r²SCAN on this structure, and so is taken not to change HSE06's."]}, "run_times": {"this_property": ["HSE06 single point with band energies (36 atoms, 4 k-points, bands at 8 k-points): 61 s on 32 vCPUs (AMD EPYC).", "r²SCAN single point (36 atoms, 8 k-points): 30 s on 4 vCPUs (AMD EPYC).", "r²SCAN single point (36 atoms, 36 k-points): 30 s on 16 vCPUs (AMD EPYC).", "r²SCAN single point with band energies, 3 runs (36 atoms, 8 k-points): from 23 s (bands at 14 k-points) to 38 s (bands at 25 k-points) on 16 vCPUs, summing to 87 s.", "r²SCAN+SOC single point with band energies (36 atoms, 8 k-points, with a search for the band edges over many further k-points): 97 s on 16 vCPUs (Intel Xeon).", "Together these used 92 vCPU-minutes.", "Of these, the runs added for a study of the band edges with spin–orbit coupling (methods run: r²SCAN, r²SCAN+SOC) used 59 vCPU-minutes.", "A calculation may also rest on runs that weren't added for it."]}}